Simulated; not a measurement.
{"formula": "Cu3GeF8", "space_group": "C222", "property": "phonon spectrum", "method": {"name": "harmonic phonons by finite displacements in r²SCAN", "program": "Our DFT code for the forces and phonopy 4.13 for the interpolation, with our own scripts for the force constants and sums", "known_error": "In our tests of r²SCAN, 11 of 136 crystals with a measured structure had an imaginary mode, and in 7 crystals whose lowest mode was at 20i to 73i cm⁻¹, VASP's lay within 9 cm⁻¹ of it."}, "notes": ["The force constants are from frozen waves at 6 distinct wavevectors, on a superlattice that is at least 10 Å across.", "The electrons are smeared by 0.15 eV, which weakens any anomaly that comes from the Fermi surface.", "The zone's boundary is listed only where a wave doubles the cell.", "The k-points can move a metal's low modes far: in our tests a denser mesh raised one by half in one metal, and made a large imaginary one real in another.", "The spectrum is that of this magnetic state, and weak moments that the real metal lacks could hide an instability.", "The dispersion's lines are in the reciprocal axes of the conventional cell, and run from Γ up to the wave that doubles the primitive cell. A point with * is interpolated, which is least sure for the lowest branches, and can make a real mode imaginary.", "A negative frequency is an imaginary one.", "Wavevectors q are in the reciprocal axes of the conventional cell. After ≡ comes the shortest equivalent one.", "The remaining notes are on the crystal's structure and ground state.", "Without a U, r²SCAN can turn an insulating oxide or halide with moments into a metal.", "r²SCAN can give a metal moments that are too large, or that the real one lacks, and can choose the wrong order."], "caution": "Some of these results are doubtful; see the notes after them.", "structure": {"cell": {"a": 5.281, "b": 9.761, "c": 6.268}, "sites": [["Cu", "2a", 0, 0, 0], ["Cu", "4k", 0.25, 0.25, 0.7691], ["Ge", "2d", 0, 0, 0.5], ["F", "4g", 0, 0.1984, 0], ["F", "4h", 0, 0.1886, 0.5], ["F", "8l", 0.2382, 0.0075, 0.7035]], "relaxed_in": "r²SCAN", "starting_structure": "a calculated one from the Alexandria database"}, "values": {"has_imaginary_modes": true, "most_imaginary_frequency_cm-1": -67, "most_imaginary_at": "Γ", "highest_frequency_cm-1": 622, "optical_frequencies_at_gamma_cm-1": [-67, 48, 54, 69, 87, 95, 106, 108, 115, 130, 181, 183, 188, 192, 201, 203, 253, 265, 300, 318, 322, 337, 344, 354, 355, 363, 418, 451, 471, 519, 598, 599, 621], "frequencies_at_zone_boundary_cm-1": {"q = (1, 0, 0) ≡ (0, 1, 0)": [-66, -12, 55, 58, 64, 65, 69, 77, 82, 89, 90, 99, 134, 162, 177, 192, 193, 209, 236, 252, 273, 293, 316, 325, 328, 345, 347, 359, 366, 425, 452, 472, 536, 598, 599, 622], "q = (0, 0, 1/2)": [-28, -20, 40, 42, 58, 66, 90, 99, 103, 111, 121, 135, 151, 160, 171, 179, 190, 201, 223, 231, 298, 302, 316, 317, 322, 331, 342, 353, 372, 419, 451, 477, 520, 593, 598, 620], "q = (1/2, 1/2, 1/2)": [-22, 27, 49, 52, 63, 69, 79, 87, 100, 106, 122, 151, 162, 166, 174, 188, 190, 209, 217, 222, 300, 301, 303, 313, 319, 340, 346, 359, 360, 422, 443, 500, 529, 593, 606, 611], "q = (1/2, 1/2, 0)": [-6, 28, 49, 62, 64, 67, 75, 90, 100, 106, 115, 129, 153, 166, 171, 186, 190, 208, 229, 247, 288, 301, 314, 316, 321, 337, 349, 354, 361, 423, 443, 491, 529, 593, 608, 620], "q = (1, 0, 1/2) ≡ (0, 1, 1/2)": [15, 35, 37, 54, 57, 59, 68, 94, 102, 115, 118, 128, 149, 174, 176, 184, 194, 214, 219, 224, 296, 302, 310, 320, 322, 325, 348, 358, 364, 425, 453, 479, 536, 593, 597, 620]}, "dispersion_cm-1": {"(ζ, 0, 0)": {"ζ = 0": [-67, 0, 0, 0, 48, 54, 69, 87, 95, 106, 108, 115, 130, 181, 183, 188, 192, 201, 203, 253, 265, 300, 318, 323, 337, 344, 354, 355, 363, 418, 451, 471, 519, 598, 599, 621], "ζ = 1/2*": [-16, 37, 45, 59, 66, 67, 69, 95, 101, 103, 114, 131, 157, 162, 174, 182, 194, 208, 227, 247, 286, 309, 309, 311, 325, 335, 350, 353, 360, 423, 445, 491, 528, 594, 608, 620], "ζ = 1": [-66, -12, 55, 58, 64, 65, 69, 77, 82, 89, 90, 99, 134, 162, 177, 192, 193, 209, 236, 252, 273, 293, 316, 325, 328, 345, 347, 359, 366, 425, 452, 472, 536, 598, 599, 622]}, "(0, ζ, 0)": {"ζ = 0": [-67, 0, 0, 0, 48, 54, 69, 87, 95, 106, 108, 115, 130, 181, 183, 188, 192, 201, 203, 253, 265, 300, 318, 323, 337, 344, 354, 355, 363, 418, 451, 471, 519, 598, 599, 621], "ζ = 5/12*": [-67, -16, 24, 43, 51, 60, 71, 82, 90, 96, 102, 110, 133, 174, 179, 191, 193, 206, 215, 252, 271, 297, 318, 321, 332, 347, 351, 357, 365, 420, 451, 471, 526, 598, 599, 622], "ζ = 1/2*": [-67, -17, 29, 50, 52, 61, 72, 80, 89, 92, 101, 108, 134, 171, 179, 191, 193, 206, 219, 252, 272, 296, 317, 322, 330, 347, 350, 357, 365, 420, 451, 471, 529, 598, 599, 622], "ζ = 1": [-66, -12, 55, 58, 64, 65, 69, 77, 82, 89, 90, 99, 134, 162, 177, 192, 193, 209, 236, 252, 273, 293, 316, 325, 328, 345, 347, 359, 366, 425, 452, 472, 536, 598, 599, 622]}, "(0, 0, ζ)": {"ζ = 0": [-67, 0, 0, 0, 48, 54, 69, 87, 95, 106, 108, 115, 130, 181, 183, 188, 192, 201, 203, 253, 265, 300, 318, 323, 337, 344, 354, 355, 363, 418, 451, 471, 519, 598, 599, 621], "ζ = 1/4*": [-51, -15, 18, 44, 60, 60, 75, 92, 99, 113, 115, 124, 133, 169, 180, 185, 191, 202, 213, 240, 277, 304, 317, 319, 333, 342, 344, 353, 368, 419, 451, 474, 520, 596, 598, 621], "ζ = 1/2": [-28, -20, 40, 42, 58, 66, 90, 99, 103, 111, 121, 135, 151, 160, 171, 179, 190, 201, 223, 231, 298, 302, 316, 317, 322, 331, 342, 353, 372, 419, 451, 477, 520, 593, 598, 620]}}, "density_of_states": {"bin_width_cm-1": 40, "percent_of_modes": [4, 12, 11, 6, 11, 7, 2, 9, 12, 3, 3, 4, 2, 3, 3, 5], "percent_imaginary": 2.5}, "mean_frequency_cm-1": null, "zero_point_energy_meV_per_atom": null, "vibrational_entropy_J_per_K_mol_atoms": null, "isochoric_heat_capacity_J_per_K_mol_atoms": null}, "ground_state": {"method": "r²SCAN", "program": "our DFT code", "energy_above_hull_meV_per_atom": 126, "magnetic_order": "ferromagnetic", "kind_of_order_is_decided_in_this_method": false}, "notes_on_the_results": {"notes": ["The imaginary modes weren't calculated again with more k-points, although too few can make one where the bands are steep.", "There are imaginary modes at 5 of the 6 wavevectors that were calculated. The lowest calculated mode is 67i cm⁻¹ at Γ. It has 72% of its kinetic energy on F and 18% on Cu. F moves furthest. So in r²SCAN the crystal would distort at 0 K, but that functional can invent such a mode in a magnetic metal. In our test it gave a stable ferromagnet (hcp Co) a mode of about 250i cm⁻¹ in two codes, where PBEsol has a real one at 266 cm⁻¹.", "The sums over the modes don't count as values, since they need every mode to be real. With every imaginary mode, which is 2.5% of all, taken as a real one of the same size, the sums over the zone give a mean frequency of 252 cm⁻¹, a zero-point energy of 46.8 meV per atom, and at 298 K an entropy of 30.0 and a heat capacity of 21.4 J/(K·mol of atoms). The lowest gap in the spectrum runs from 194 to 201 cm⁻¹.", "It's calculated as a metal, without LO–TO splitting, so if the real crystal has a gap, the top of each band of modes may be too low.", "The forces are those of its calculated ferromagnetic order at 0 K.", "The remaining notes are on the crystal's structure and ground state.", "The magnetic order is undecided, since the lowest states are too close to rank with confidence."]}, "run_times": {"this_property": ["Our DFT code, r²SCAN single point, 92 runs (spin-polarised): from 21 s (12 atoms, 384 k-points) to 2.3 min (24 atoms, 192 k-points) on 16 vCPUs (AMD EPYC), summing to 1.9 h.", "phonopy, phonon spectrum and thermal properties from given force constants (12 atoms): 1 s on 4 vCPUs (AMD EPYC).", "phonopy, phonon density of states from given force constants (12 atoms): 1 s on 4 vCPUs (AMD EPYC).", "phonopy, phonon dispersion from given force constants (12 atoms): 1 s on 4 vCPUs (AMD EPYC).", "Together these used 31 vCPU-hours."]}}